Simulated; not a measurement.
{"formula": "Na2CeMnSe4", "space_group": "P2/m", "property": "orbital make-up of the electronic states", "method": {"name": "r²SCAN, with Löwdin's projections of the states", "program": "our DFT code", "known_error": "In our tests on 61 crystals, our DFT code and VASP agreed within 0.05 eV on a centre and 1 point on a share nine times in ten, but another choice of orbitals often changes a share by 10 to 60% of itself, and typically moves a centre by 0.1 eV, or by 0.3 for an early metal's d and 0.7 for a metal's p."}, "notes": ["Our DFT code projects the states on free atoms' orbitals, made orthogonal by Löwdin's method, and our own script averages over energy, so counts and shares are approximate.", "A shell's centre is the mean energy of the middle 80% of its filled states, over all its element's atoms, and its marks are the means around their 10% and 90% points. Its count includes its share of the bonds, so a formally empty shell has one too.", "Energies are from the valence-band top, and states are counted down to −12 eV, or −17 for Ce 5d and Se 4p. A shell may have gaps between its marks, so its centre is a mean and needn't be a level. Weight in a distant band can pull a mark far out, and the centre too.", "The shares of the highest filled and the lowest empty state are means over any states that are degenerate with them. Those within 0.3 eV can differ, since a flatter band nearby can outweigh that state.", "The rest of the states lies in shells that aren't named, such as most elements' outer s, or in no orbital, as between the atoms. Most metals' empty p shells aren't projected on, so their neighbours' counts and shares take in part of that weight.", "The d shell of Ce is wide enough to take in part of the neighbours' states, so its weight in the filled states can be too high.", "These states are calculated without spin–orbit coupling, which would split Ce 4f and Se 4p.", "The remaining notes are on the crystal's structure and ground state.", "r²SCAN leaves the 4f electron of trivalent Ce at the Fermi level, which can make an insulator a metal. A partly filled 4f shell has several states in r²SCAN, and a calculation can end in one that is up to 0.1 eV per atom above the lowest.", "r²SCAN can choose the wrong magnetic order, or give one to a crystal that really has none."], "caution": "The crystal's structure or ground state is in some doubt; see the notes after the results.", "structure": {"cell": {"a": 6.906, "b": 4.125, "c": 7.296, "beta": 108.8}, "sites": [["Na", "1a", 0, 0, 0], ["Na", "1e", 0.5, 0.5, 0], ["Ce", "1f", 0, 0.5, 0.5], ["Mn", "1g", 0.5, 0, 0.5], ["Se", "2m", 0.2517, 0, 0.7309], ["Se", "2n", 0.2687, 0.5, 0.2803]], "relaxed_in": "r²SCAN", "starting_structure": "a calculated one from the Alexandria database"}, "values": {"filled_shells": {"Ce 5d": {"electrons_per_atom": 2.1, "centre_eV": null, "lower_mark_eV": null, "upper_mark_eV": -1.6}, "Ce 4f": {"electrons_per_atom": 1.0, "centre_eV": -1.24, "lower_mark_eV": -2.3, "upper_mark_eV": -0.4}, "Mn 3d": {"electrons_per_atom": 5.3, "centre_eV": -2.9, "lower_mark_eV": -3.7, "upper_mark_eV": -1.1}, "Se 4p": {"electrons_per_atom": 4.8, "centre_eV": -2.21, "lower_mark_eV": -3.6, "upper_mark_eV": -0.9}}, "shares_within_0.3_eV_of_the_valence_band_top_percent": {"Se 4p": 63, "Mn 3d": 21, "Ce 4f": 9, "Ce 5d": 4, "the rest": 3}, "shares_within_0.3_eV_of_the_conduction_band_bottom_percent": {"Ce 4f": 97, "Se 4p": 2, "Ce 5d": 1}, "shares_of_the_highest_filled_state_percent": {"Se 4p": 62, "Mn 3d": 18, "Ce 4f": 14, "Ce 5d": 5, "the rest": 1}, "shares_of_the_lowest_empty_state_percent": {"Ce 4f": 99, "the rest": 1}}, "ground_state": {"method": "r²SCAN", "program": "our DFT code", "energy_above_hull_meV_per_atom": 26, "magnetic_order": "antiferromagnetic"}, "notes_on_the_results": {"notes": ["Part of Ce 5d lies far down, among the s bands, which pull its lower mark down to −12.1 eV, and can pull its centre too, which comes out at −3.68 eV, so neither is given as a value.", "The remaining notes are on the crystal's structure and ground state.", "Without a U, the gap in r²SCAN of a compound with moments on an open d shell can be several times too narrow.", "Its Ce comes out tetravalent, with no moment, which is doubtful in a compound without N, O, F or Cl: in our tests Ce was trivalent in all 30 such compounds that had a gap and a measured structure, though most of their formulas ask for that. So the real crystal, if it exists, may have moments on Ce, and then a narrower gap or none, whatever the method's usual error."]}, "run_times": {"this_property": ["Our DFT code, r²SCAN single point with density of states (16 atoms, 100 k-points, 504-point k-mesh for the density of states, spin-polarised): 3.3 min on 16 vCPUs (Intel Xeon)."]}}